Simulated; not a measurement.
{"formula": "BaLaTcN4", "space_group": "P2_1/m", "property": "orbital make-up of the electronic states", "method": {"name": "r²SCAN, with Löwdin's projections of the states", "program": "our DFT code", "known_error": "In our tests on 61 crystals, our DFT code and VASP agreed within 0.05 eV on a centre and 1 point on a share nine times in ten, but another choice of orbitals often changes a share by 10 to 60% of itself, and typically moves a centre by 0.1 eV, or by 0.3 for an early metal's d and 0.7 for a metal's p."}, "notes": ["Our DFT code projects the states on free atoms' orbitals, made orthogonal by Löwdin's method, and our own script averages over energy, so counts and shares are approximate.", "A shell's centre is the mean energy of the middle 80% of its filled states, over all its element's atoms, and its marks are the means around their 10% and 90% points. Its count includes its share of the bonds, so a formally empty shell has one too.", "What a shell has below the lowest energy that is counted, as in the 2s bands of N, O and F, is left out, so its count can be short.", "Energies are from the valence-band top, and states are counted down to −12 eV, or −17 for Ba 5p. A shell may have gaps between its marks, so its centre is a mean and needn't be a level. Weight in a distant band can pull a mark far out, and the centre too.", "The shares of the highest filled and the lowest empty state are means over any states that are degenerate with them. Those within 0.3 eV can differ, since a flatter band nearby can outweigh that state.", "The rest of the states lies in shells that aren't named, such as most elements' outer s, or in no orbital, as between the atoms. Most metals' empty p shells aren't projected on, so their neighbours' counts and shares take in part of that weight.", "The empty d shell of Ba is projected on for the shares, and not for the counts.", "The d shells of Ba and La are wide enough to take in part of the neighbours' states, so their weight in the filled states can be too high.", "The f shell of La is empty in the free atom, so its count is mixed in from other states, and its weight in the filled states depends much on the projection.", "r²SCAN puts the empty f levels of La too low, so their share of the lowest empty states can be too high.", "These states are calculated without spin–orbit coupling, which would split Ba 5p.", "The remaining notes are on the crystal's structure and ground state.", "The gap in r²SCAN is typically 20 to 30% too narrow, by our tests."], "structure": {"cell": {"a": 6.176, "b": 5.883, "c": 7.469, "beta": 106.98}, "sites": [["Ba", "2e", 0.2155, 0.25, 0.4274], ["La", "2e", 0.28, 0.25, 0.9472], ["Tc", "2e", 0.7402, 0.25, 0.8202], ["N", "2e", 0.9195, 0.25, 0.0549], ["N", "2e", 0.9245, 0.25, 0.6717], ["N", "4f", 0.4469, 0.5076, 0.2158]], "relaxed_in": "r²SCAN", "starting_structure": "a calculated one from the Alexandria database"}, "values": {"filled_shells": {"Ba 5p": {"electrons_per_atom": 6.0, "centre_eV": -11.64, "lower_mark_eV": -12.8, "upper_mark_eV": -11.2}, "La 5d": {"electrons_per_atom": 1.4, "centre_eV": -2.12, "lower_mark_eV": -4.2, "upper_mark_eV": -0.8}, "La 4f": {"electrons_per_atom": 0.2, "centre_eV": -1.08, "lower_mark_eV": -3.4, "upper_mark_eV": -0.2}, "Tc 4d": {"electrons_per_atom": 4.6, "centre_eV": -3.91, "lower_mark_eV": -4.7, "upper_mark_eV": -3.4}, "N 2p": {"electrons_per_atom": 4.0, "centre_eV": -1.82, "lower_mark_eV": -4.1, "upper_mark_eV": -0.3}}, "shares_within_0.3_eV_of_the_valence_band_top_percent": {"N 2p": 89, "Ba 5d": 3, "La 4f": 2, "La 5d": 2, "the rest": 4}, "shares_within_0.3_eV_of_the_conduction_band_bottom_percent": {"Tc 4d": 36, "N 2p": 25, "Ba 5d": 16, "La 5d": 12, "La 4f": 3, "the rest": 7}, "shares_of_the_highest_filled_state_percent": {"N 2p": 93, "La 4f": 3, "La 5d": 1, "the rest": 3}, "shares_of_the_lowest_empty_state_percent": {"Tc 4d": 36, "N 2p": 25, "Ba 5d": 20, "La 5d": 10, "La 4f": 2, "the rest": 7}}, "ground_state": {"method": "r²SCAN", "program": "our DFT code", "energy_above_hull_meV_per_atom": 0, "magnetic_order": "none"}, "notes_on_the_results": {"notes": ["The highest energy at which Ba 5p holds most of the states is −11.19 eV, and the next band begins 6.65 eV above that."]}, "run_times": {"this_property": ["Our DFT code, r²SCAN single point with density of states, 2 runs (14 atoms, 100 k-points, 800-point k-mesh for the density of states): 31 to 58 s each on 16 vCPUs (Intel Xeon).", "Of these, the runs added for the analysis of the shells (methods run: r²SCAN) used 8.3 vCPU-minutes.", "Of these, the runs added for the analysis of the band edges (methods run: r²SCAN) used 15 vCPU-minutes.", "A calculation may also rest on runs that weren't added for it."]}}